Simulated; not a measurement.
{"formula": "BiSnSe", "space_group": "Cm", "property": "band gap", "method": {"name": "HSE06, without phonons or spin–orbit coupling, but for the values that name the coupling", "program": "dft", "known_error": "In our tests HSE06 closed several narrow gaps, of up to 0.3 eV, and an optical one of 0.75 eV. A zero can also be false where the real crystal has a lower symmetry."}, "notes": ["The calculation keeps the crystal's symmetry, so it could miss a gap that needs orbitals or charges to order, or atoms to pair."], "caution": "The crystal's structure or ground state is in some doubt; see the notes after the results.", "structure": {"cell": {"a": 14.298, "b": 4.274, "c": 6.258, "beta": 108.29}, "sites": [["Bi", "2a", 0, 0, 0], ["Bi", "2a", 0.3447, 0, 0.8982], ["Sn", "2a", 0.0152, 0, 0.5127], ["Sn", "2a", 0.7004, 0, 0.2456], ["Se", "2a", 0.3313, 0, 0.3981], ["Se", "2a", 0.6487, 0, 0.626]], "relaxed_in": "r²SCAN+rVV10", "starting_structure": "a calculated one from the Alexandria database"}, "values": {"band_gap_eV": 0.0, "band_gap_with_spin_orbit_eV": 0.0}, "ground_state": {"method": "r²SCAN+rVV10", "program": "dft", "energy_above_hull_meV_per_atom": 66, "band_gap_eV": 0.0, "band_gap_with_spin_orbit_eV": 0.0, "magnetic_order": "none"}, "notes_on_the_results": {"notes": ["The bands touch, cross or nearly do, so any gap is under 0.05 eV.", "The band edges aren't followed once the gap has closed, so how far the bands overlap or have crossed is unknown.", "When HSE06 is made self-consistent with spin–orbit coupling, any gap is still under 0.05 eV.", "The remaining notes are on the crystal's structure and ground state.", "The ground state's bands, in r²SCAN+rVV10, touch or overlap only slightly, and that functional can close a real gap."]}, "run_times": {"this_property": ["HSE06 single point with band energies (6 atoms, 100 k-points, bands at 14 k-points): 66 s on 16 vCPUs (Intel Xeon).", "HSE06+SOC single point with band energies (6 atoms, 100 k-points, bands at 4 k-points): 7.2 min on 16 vCPUs (Intel Xeon).", "Together these used 2.2 vCPU-hours."]}}